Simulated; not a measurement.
{"material": "amorphous C₇₀Si₁₉H₁₁ at 2.460 g/cm³", "nominal_atomic_percent": {"C": 70.0, "H": 11.0, "Si": 19.0}, "how_its_cells_were_made": "Learned potentials (NEPs) cooled 6 melts of about 109 atoms (starting temperature 4000 K) at 35 to 140 K/ps, at the stated density. Of several coolings of each, the amorphous one of lowest energy was annealed by the learned potential PET-MAD. The amorphous ones were 5 from NEP89. VASP, in r²SCAN+rVV10 without spin, then relaxed each glass's atoms at 0 K. Springs hindered gas molecules from forming while it was hot. The density is an input. So fast a quench leaves far more dangling bonds than a real film has, and the composition may really crystallise or unmix.", "remarks": ["Some of these results are doubtful; see the notes after them."], "cell": "Number 2 of 5. One cell's values scatter about the glass's.", "atoms_in_the_cell": {"C": 75, "H": 12, "Si": 20}, "structure": {"method": "A learned potential's quench, last relaxed in r²SCAN+rVV10 by our DFT code.", "cubic_cell_side_angstrom": 9.985, "positions_angstrom": {"C": [[3.25, 0.21, 0.1], [7.52, 2.87, 7.27], [6.7, 3.55, 3.77], [1.98, 9.74, 3.71], [2.08, 4.65, 4.13], [6.29, 3.21, 7.87], [9.19, 3.44, 5.37], [5.92, 7.9, 5.81], [5.33, 1.28, 9.34], [5.27, 5.97, 0.41], [5.93, 3.29, 1.6], [2.51, 9.51, 1.1], [0.58, 1.62, 4.48], [6.8, 5.61, 5.47], [9.09, 3.15, 9.15], [5.61, 4.4, 7.52], [0.95, 2.95, 2.48], [6.81, 6.92, 5.07], [3.18, 9.65, 6.39], [5.99, 5.52, 6.7], [2.74, 0.29, 8.7], [9.35, 1.18, 2.31], [8.06, 6.29, 0.86], [5.25, 7.41, 0.15], [0.84, 4.93, 1.11], [0.39, 2.67, 5.49], [7.86, 8.07, 8.03], [4.4, 0.96, 0.44], [0.22, 1.95, 3.08], [7.89, 9.67, 3.99], [0.48, 3.58, 1.3], [8.87, 9.1, 5.03], [8.38, 2.21, 8.33], [9.17, 1.51, 0.94], [0.47, 7.06, 3.18], [4.63, 0.26, 6.65], [2.98, 2.07, 3.74], [2.49, 1.54, 8.25], [5.44, 8.13, 1.31], [5.64, 7.4, 2.6], [2.21, 3.38, 3.15], [5.81, 2.02, 2.27], [2.58, 0.1, 2.37], [1.15, 2.8, 6.58], [8.92, 9.86, 2.82], [4.55, 4.76, 8.4], [4.6, 1.33, 1.8], [2.38, 0.85, 5.94], [8.67, 8.88, 1.79], [7.99, 3.44, 6.04], [8.19, 0.87, 8.76], [3.32, 5.29, 8.04], [2.18, 4.77, 8.73], [3.46, 1.2, 2.61], [5.77, 2.57, 9.17], [6.84, 0.86, 4.44], [2.06, 1.74, 6.9], [6.37, 4.25, 2.58], [8.58, 0.56, 0.07], [3.02, 5.41, 3.13], [8.46, 9.21, 0.52], [3.05, 4.27, 2.29], [2.54, 9.16, 7.69], [9.58, 2.78, 0.45], [1.99, 1.09, 4.51], [0.48, 7.47, 9.35], [7.41, 4.36, 4.91], [5.06, 4.79, 9.76], [7.51, 9.79, 7.9], [5.13, 8.03, 8.76], [3.11, 6.33, 7.01], [8.91, 4.47, 4.37], [6.43, 2.08, 3.56], [9.38, 4.5, 8.57], [5.59, 3.55, 0.25]], "H": [[8.53, 4.95, 8.05], [2.45, 4.03, 9.47], [3.78, 2.45, 4.39], [4.56, 1.35, 6.66], [3.57, 4.07, 1.37], [8.41, 5.29, 0.62], [2.62, 2.38, 8.91], [8.98, 4.16, 3.32], [5.58, 9.2, 1.28], [7.26, 1.27, 5.36], [2.58, 4.44, 5.08], [9.89, 0.82, 4.86]], "Si": [[1.27, 6.45, 6.45], [8.6, 7.65, 9.62], [4.57, 6.49, 5.85], [0.78, 8.37, 7.67], [4.18, 6.79, 3.64], [0.6, 5.63, 9.46], [1.68, 6.25, 2.02], [5.48, 9.66, 5.13], [3.37, 7.68, 8.39], [0.86, 4.36, 7.45], [3.37, 8.82, 4.56], [0.45, 5.71, 4.46], [2.05, 7.82, 0.37], [0.29, 8.85, 3.84], [6.31, 7.3, 7.52], [6.46, 5.9, 1.8], [7.18, 7.88, 3.61], [8.83, 7.11, 2.31], [5.63, 9.84, 8.16], [8.78, 9.04, 6.77]]}}, "density": {"method": "It's an input.", "g_per_cm3": 2.46}, "pressure": {"method": "The static pressure at that density, in r²SCAN+rVV10 by our DFT code.", "known_error": "It was within 1.5 GPa of VASP's in 19 films. It depends on the quench, and isn't a prediction of a deposited film's stress.", "gpa": 4.6}, "thermal_conductivity": {"method": "Calculated by the harmonic theory of Allen and Feldman, in r²SCAN+rVV10 without spin, by our plane-wave PAW DFT code. That relaxed the cell's atoms again at its volume, to 0.003 eV/Å, and found its force constants by perturbation theory, at 500 eV and the k-point (¼, ¼, ¼). They were interpolated to 4×4×4 wavevectors. The long-ranged forces of the Born charges are left out in this cell, where the filled and empty levels at that k-point, which may be a defect's, lie within 0.5 eV, and the levels there are smeared by 0.05 eV. A mode's diffusivity sums its couplings to the others by the heat flux, and we gave that sum's delta function a Gaussian's standard deviation of 2.3 meV, which is four spacings of the lower half of the modes. The modes have Bose–Einstein statistics, and the structure is frozen at every temperature. Anharmonicity, the long free paths of sound waves, any electrons' heat and a film's interfaces are left out.", "known_error": "It failed its check, and can read far too low. For 17 films of silicon nitride, silicon and carbon at room temperature, it gave a median 0.7 of the measured value, and 0.4 to 1.0 for eight in ten. It told them apart no better than one constant does. Hydrogenated silicon came out at a third of the measured value, and a bulk diamond-like carbon at under a tenth. Three carbon films read 0.8 to 1.5 at room temperature, and 0.4 to 0.9 at 100 K.", "cautions": ["Some of these results are doubtful; see the notes after them."], "at_300_k_w_per_m_k": 1.23, "along_x_y_and_z_at_300_k_w_per_m_k": [0.97, 1.24, 1.48], "by_temperature_w_per_m_k": {"100 K": 0.432, "150 K": 0.708, "200 K": 0.93, "250 K": 1.1, "300 K": 1.23, "400 K": 1.41, "500 K": 1.51, "600 K": 1.58}, "notes_on_the_results": {"cautions": ["In this cell, halving or doubling the Gaussian changes the value at 100 K by 22%."]}}, "notes_on_the_results": {"remarks": ["1 of the 6 melts ended with crystallites or stacked layers, and is left out."]}, "run_times": ["r²SCAN+rVV10 relaxation, perturbation theory and Allen–Feldman sums in our DFT code (107 atoms): 389 s on 16 vCPUs (AMD EPYC)."]}